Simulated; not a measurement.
{"formula": "NaLiB2N2H10", "space_group": "P-1", "property": "point defect", "of": {"defect": "P on N's site", "site": ["N", "2i", 0.1078, 0.7573, 0.1429]}, "method": {"name": "DD-RSH-CAM supercell at one k-point, with the atoms held where r²SCAN left them after a search in PBEsol, and corrected for its size", "program": "VASP 6.6.1, with our DFT code for the band gap and the permittivities, and pydefect 0.10.1 for the correction"}, "notes": ["VASP then ran DD-RSH-CAM on four of the defect's structures and on the perfect cell, with the atoms held. Those are the states that were stable in r²SCAN or might become so, and the hybrid hasn't tested any other charge. The valence-band top is the perfect cell's highest level, moved by r²SCAN's step from its k-point to the true top, and the gap of 8.2 eV is DD-RSH-CAM's by our DFT code. DD-RSH-CAM's share of exact exchange falls from 100% at short range to 42% at long range, which is the inverse of the crystal's electronic permittivity, and is half way between at 0.4 Å.", "An electron that might trap itself beside it wasn't sought. Only the nearest neighbours are listed, so longer bonds may be left out.", "The remaining notes are on the crystal's structure and ground state.", "The gap in r²SCAN is typically 20 to 30% too narrow, by our tests."], "caution": "Some of these results are doubtful; see the notes after them.", "values": {"host_band_gap_eV": 8.18, "stable_charges": [2, 0], "transition_levels": [{"charges": "+2/0", "above_valence_band_eV": 3.34, "below_conduction_band_eV": 4.84}]}, "structure": {"cell": {"a": 5.056, "b": 7.147, "c": 8.777, "alpha": 102.55, "beta": 101.36, "gamma": 109.6}, "sites": [["Na", "2i", 0.1476, 0.268, 0.4813], ["Li", "2i", 0.4907, 0.061, 0.8697], ["B", "2i", -0.0366, 0.8717, 0.2478], ["B", "2i", 0.3551, 0.6894, 0.6967], ["N", "2i", 0.1078, 0.7573, 0.1429], ["N", "2i", 0.4883, 0.2214, 0.1163], ["H", "2i", 0.0452, 0.9756, 0.7941], ["H", "2i", -0.0232, 0.6825, 0.0262], ["H", "2i", 0.0974, 0.5725, 0.6704], ["H", "2i", 0.1159, 0.9365, 0.3904], ["H", "2i", 0.1325, 0.6419, 0.1868], ["H", "2i", 0.2677, 0.1704, 0.0979], ["H", "2i", 0.2911, 0.2366, 0.7577], ["H", "2i", 0.3625, 0.8316, 0.6373], ["H", "2i", 0.4738, 0.5898, 0.6231], ["H", "2i", 0.5394, 0.341, 0.0678]], "relaxed_in": "r²SCAN", "starting_structure": "a calculated one from the Open Quantum Materials Database"}, "ground_state": {"method": "r²SCAN", "program": "our DFT code", "energy_above_hull_meV_per_atom": 34, "magnetic_order": "none"}, "notes_on_the_results": {"notes": ["Charges from +2 to −2 were calculated, in a supercell of 128 atoms whose images lie 10.0 Å apart. There, at one mean-value k-point, away from Γ, VASP relaxed 15 defect structures with PBEsol, and then, with r²SCAN, the best at each charge that the defect held. A relaxation stops, often at its first step in the second functional, once it is predicted to gain under 4 meV more in the first or 8 meV in the second, and that gain is counted. One that runs out of steps may have up to 50 meV left. The size correction (after Kumagai and Oba) uses a static permittivity of 3.9 to 5.5 by axis. Of two sites it is on the one that is lowest at a charge of 0, by 0.11 eV in PBEsol. Its other charges were started only there, and on another site its levels may differ.", "As the Fermi level rises through the gap, the defect's charge goes from +2 to 0. (+2/0) lies 3.34 eV above the valence-band top and 4.84 eV below the conduction-band bottom. It takes more than one electron at once (negative U), and there the charge +1 lies 1.24 eV higher. No negative state was found to be stable in the gap.", "Counting from the valence-band top, the study from r²SCAN's energies, in HSE06's gap of 5.6 eV, has (+2/0) at 1.55 eV. That puts (+2/0) 4.01 eV below HSE06's conduction-band bottom.", "At a charge of 0, it has 2 H at 1.39 Å, where N had 2 H at 1.02 Å, and lies 0.3 Å off the site, and 2 H atoms have moved 0.6 to 0.7 Å away from the defect's site. At a charge of +2, it has 3 H at 1.41 Å, where N had 2 H at 1.02 Å, and lies 0.5 Å off the site, and one Li atom has moved 1.8 Å away from the defect's site.", "At a charge of 0, DD-RSH-CAM leaves a force of 0.8 eV/Å, net of any in the perfect cell, on an atom, so that state might gain up to some tenths of an eV by relaxing.", "The remaining notes are on the crystal's structure and ground state.", "Learned potentials relaxed some other structures of this formula and put them higher, and DFT didn't calculate them, so one may still be lower."], "on_the_method": {"known_error": "This sort of defect wasn't checked systematically, but donors' levels deeper than 0.1 eV were 0.4 eV from measured ones on average, and anion vacancies' 0.2 eV."}}, "run_times": {"this_property": ["Our DFT code, r²SCAN DFPT permittivity and Born charges with their ground state (32 atoms, 48 k-points, further k-points of its own for the field's response): 14 s on 16 vCPUs (AMD EPYC).", "Our DFT code, RPA@r²SCAN dielectric matrix at one q-point with its ground state (32 atoms, 4 k-points, 1,163 empty bands, 150 eV screening cutoff): 80 s on 16 vCPUs (Intel Xeon).", "Our DFT code, DD-RSH-CAM single point (32 atoms, 24 k-points): 85 s on 16 vCPUs (Intel Xeon).", "Our DFT code, DD-RSH-CAM's screened stand-in single point with band energies (32 atoms, 24 k-points, bands at 1 k-point): 43 s on 16 vCPUs (AMD EPYC).", "Our DFT code, r²SCAN single point (32 atoms, 48 k-points): 3 s on 16 vCPUs (AMD EPYC).", "Our DFT code, HSE06 single point with band energies (32 atoms, 24 k-points, bands at 1 k-point): 50 s on 16 vCPUs (Intel Xeon).", "Our DFT code, r²SCAN single point with band energies (32 atoms, 72 k-points, bands at 4 k-points): 7 s on 16 vCPUs (Intel Xeon).", "Our DFT code, r²SCAN DFPT Γ-point phonons, permittivity and Born charges with their ground state (32 atoms, 48 k-points, further k-points of its own for the field's response): 49 s on 16 vCPUs (AMD EPYC).", "pydefect, finite-size charge corrections, 32 runs: 2 to 7 s each on 4 vCPUs, summing to 1.9 min.", "Its runs, timed or not, include those on the perfect crystal, and the semilocal search for the defect's structures."]}}